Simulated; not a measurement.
{"formula": "K4Si23", "space_group": "Pm-3n", "property": "relaxed structure and ground state", "method": {"name": "revPBE+D3", "program": "dft", "in_general": "The crystal is relaxed with density functional theory in a plane-wave PAW code, using revPBE+D3, with spin. That is revPBE, a GGA functional, with the D3(BJ) correction for dispersion forces. DFT starts from a learned potential's guess (PET-MAD or PET-OMat) where that lies near the starting structure, and from the starting structure too where the guess goes far. A few collinear magnetic orders are tried wherever a moment survives, and the relaxation keeps the starting symmetry unless such an order lowers it. All this is at 0 K, for perfectly ordered crystals, without zero-point energy, spin–orbit coupling or a Hubbard U."}, "values": {"volume_Å3_per_atom": 19.56, "density_g_per_cm3": 2.52, "formation_energy_eV_per_atom": -0.065, "band_gap_eV": 0.0, "magnetic_order": "none"}, "structure": {"cell": {"a": 10.185}, "sites": [["K", "2a", 0, 0, 0], ["K", "6c", 0.25, 0, 0.5], ["Si", "6d", 0.25, 0.5, 0], ["Si", "16i", 0.1847, 0.1847, 0.1847], ["Si", "24k", 0, 0.118, 0.3074]], "relaxed_in": "revPBE+D3", "starting_structure": "a calculated one from the Materials Project", "before_relaxation": {"space_group": "Pm-3n", "cell": {"a": 10.285}, "sites": [["K", "2a", 0, 0, 0], ["K", "6c", 0.25, 0, 0.5], ["Si", "6d", 0.25, 0.5, 0], ["Si", "16i", 0.185, 0.185, 0.185], ["Si", "24k", 0, 0.1184, 0.3066]]}}, "notes_on_the_results": {"notes": ["Relaxed K₄Si₂₃: space group Pm-3n, 54 atoms in the primitive cell, 19.56 Å³ per atom, 2.52 g/cm³", "Neighbours: K1 has 20 Si (8 at 3.26 and 12 at 3.35 Å). K2 has 24 Si at 3.43 to 3.93 Å. Si1 has 4 Si at 2.38 Å and 4 K at 3.60 Å. Si2 has 4 Si (1 at 2.30 and 3 at 2.36 Å) and 4 K (1 at 3.26 and 3 at 3.78 Å) [12 more Si at 3.76 to 3.82 Å]. Si3 has 4 Si (2 at 2.36, 1 at 2.38 and 1 at 2.40 Å) and 4 K (1 at 3.35, 2 at 3.43 and 1 at 3.93 Å) [11 more Si at 3.79 to 3.92 Å].", "Formation energy: −0.065 eV per atom, from bcc K (space group Im-3m) and Si (space group Fd-3m).", "Magnetism: no moments survive from a start with parallel spins.", "Band gap (revPBE+D3): none, so it is a metal. Its Fermi level lies about 0.7 eV above a gap of about 1.1 eV, with 8 electrons between them for every 54 atoms. The density of states at the Fermi level, averaged over about 0.1 eV, is 0.37 per eV per atom."]}, "run_times": {"this_calculation": ["The learned potential PET-MAD, first guess at the structure, which DFT may not use (54 atoms): 16 s on 4 vCPUs (Intel Xeon).", "revPBE+D3 single point, 3 runs (54 atoms): from 13 s (3×3×3 k-mesh, spin-polarised) to 17 s (32 k-points, spin-polarised, light settings) on 16 vCPUs (Intel Xeon), summing to 46 s.", "revPBE+D3 single point (54 atoms, 32 k-points, light settings): 27 s on 4 vCPUs (Intel Xeon).", "revPBE+D3 relaxation (54 atoms, 54 k-points, 5 steps): 15 s on 16 vCPUs (AMD EPYC).", "revPBE+D3 single point with band energies, 2 runs (54 atoms, 54 k-points, bands at 19 k-points): 17 to 19 s each on 16 vCPUs (Intel Xeon).", "s-dftd3, D3 dispersion energies at several volumes (54 atoms): 1 s on 4 vCPUs (Intel Xeon).", "Together these used 29 vCPU-minutes."]}}